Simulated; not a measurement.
{"formula": "NiCoVS4", "space_group": "Imma", "property": "relaxed structure and formation energy", "method": {"name": "r²SCAN", "program": "dft", "known_error": "On magnetic metals in our tests, it missed measured formation enthalpies by 0.08 eV per atom and volumes by 2% on average. Its competing phases and elements may have used any of our builds. Put on one zero, their energies agreed within 0.13 meV per atom in nine of ten, but about one magnetic run in fifty ended in another state."}, "notes": ["A learned potential took the relaxation's first steps, and DFT finished it. No distortion of lower symmetry was looked for, except any that an order of spins or orbitals brings, so the crystal may be unstable against one.", "The hull is built from a list of measured and predicted phases of these elements, in the same method. Most of those were relaxed by a learned potential and then loosely by DFT, which in a few left the potential's cell as it was.", "In our tests the cohesive energies of 22 transition metals missed by 0.4 eV per atom on average, and a compound carries its elements' errors in proportion.", "The states at the Fermi level are averaged over about 0.1 eV.", "A label such as S1 counts that element's sites, in the structure's order.", "Our list of phases has no other structure of this formula, so none was compared.", "Without a U, r²SCAN can turn an insulating sulfide or selenide with moments into a metal, as r²SCAN did GaV₄S₈ in our tests, though most such metals had no gap in HSE06 either.", "r²SCAN can give a metal moments that are too large, or that the real one lacks, and can choose the wrong order."], "structure": {"cell": {"a": 6.6, "b": 6.871, "c": 9.534}, "sites": [["Ni", "4e", 0, 0.25, 0.6264], ["Co", "4a", 0, 0, 0], ["V", "4c", 0.25, 0.25, 0.25], ["S", "8h", 0, 0.0049, 0.2407], ["S", "8i", 0.2312, 0.25, 0.0011]], "relaxed_in": "r²SCAN", "before_relaxation": {"source": "a calculated one from the Alexandria database", "space_group": "Imma", "cell": {"a": 6.558, "b": 6.928, "c": 9.532}, "sites": [["Ni", "4e", 0, 0.25, 0.6277], ["Co", "4a", 0, 0, 0], ["V", "4c", 0.25, 0.25, 0.25], ["S", "8h", 0, 0.0053, 0.2412], ["S", "8i", 0.2312, 0.25, 0.0021]]}}, "values": {"formation_energy_eV_per_atom": -0.727, "energy_above_hull_meV_per_atom": 65, "cohesive_energy_eV_per_atom": 4.42, "band_gap_eV": 0.0, "states_at_fermi_level_per_eV_per_atom": 0.64, "unenhanced_sommerfeld_coefficient_mJ_per_K2_per_mol_of_atoms": 1.52, "density_g_per_cm3": 4.56, "volume_Å3_per_atom": 15.44, "magnetic_order": "ferrimagnetic", "kind_of_order_is_decided_in_this_method": true, "net_moment_μB_per_formula_unit": 1.51, "dimensions_of_bonding": 3, "is_polar": false, "nearest_neighbours_Å": {"Ni–S": 2.15, "Co–S": 2.29, "V–S": 2.36}, "neighbours": {"Ni": "4 S (2 at 2.15 and 2 at 2.16 Å) [NiS₄ tetrahedron]", "Co": "6 S (2 at 2.29 and 4 at 2.30 Å) [CoS₆ octahedron, angles 83 to 97°]", "V": "6 S (4 at 2.36 and 2 at 2.38 Å) [VS₆ octahedron, angles 86 to 94°]", "S1": "1 Ni at 2.16 Å, 1 Co at 2.29 Å and 2 V at 2.36 Å", "S2": "1 Ni at 2.15 Å, 2 Co at 2.30 Å and 1 V at 2.38 Å"}, "shortest_distances_of_other_pairs_Å": {"V–V": 3.3, "Co–V": 3.37, "Co–Co": 3.44, "Ni–Co": 3.91, "Ni–V": 3.95}, "lowest_mixture_of_other_formulas": [{"formula": "Ni3Co3S8", "space_group": "R-3m", "share_of_atoms": 0.667, "formation_energy_eV_per_atom": -0.536, "structure_is_from": "Alexandria"}, {"formula": "V3S4", "space_group": "C2/m", "share_of_atoms": 0.333, "formation_energy_eV_per_atom": -1.304, "structure_is_from": "the Materials Project"}], "energy_above_that_mixture_meV_per_atom": 65}, "notes_on_the_results": {"notes": ["Through its 4 S, Ni shares corners with 6 Co and 6 V. Through its 6 S, Co shares edges with 2 Co and 4 V, and corners with 6 Ni. Through its 6 S, V shares edges with 4 Co and 2 V, and corners with 6 Ni.", "The formation energy is relative to ferromagnetic fcc Ni, ferromagnetic fcc Co (lower in r²SCAN than its usual form), bcc V and orthorhombic S₈."]}, "run_times": {"relaxation_and_ground_state": ["The learned potential PET-OMat, first guess at the structure, which DFT may not use (14 atoms): 8 s on 4 vCPUs (Intel Xeon).", "r²SCAN single point, 3 runs: from 10 s (14 atoms, 192 k-points, light settings) to 40 s (28 atoms, 24 k-points, spin-polarised) on 4 vCPUs (AMD EPYC), summing to 65 s.", "r²SCAN single point, 39 runs (spin-polarised): from 7 s (14 atoms, 192 k-points, light settings) to 92 s (28 atoms, 96 k-points, light settings) on 16 vCPUs (AMD EPYC), summing to 22 min.", "r²SCAN relaxation, 6 runs (spin-polarised): from 24 s (14 atoms, 192 k-points, 6 steps) to 87 s (14 atoms, 192 k-points, 12 steps) on 16 vCPUs, summing to 5.7 min.", "r²SCAN single point, 2 runs (14 atoms, 192 k-points, spin-polarised, light settings): 21 to 24 s each on 16 vCPUs (AMD EPYC).", "r²SCAN single point with band energies (14 atoms, 432 k-points, bands at 176 k-points, spin-polarised): 35 s on 16 vCPUs (AMD EPYC).", "Together these used 7.9 vCPU-hours."]}}